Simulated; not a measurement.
{"formula": "Sc2ZrNi3", "space_group": "Cmmm", "property": "orbital make-up of the electronic states", "method": {"name": "r²SCAN, with Löwdin's projections of the states", "program": "our DFT code", "known_error": "In our tests on 61 crystals, our DFT code and VASP agreed within 0.05 eV on a centre and 1 point on a share nine times in ten, but another choice of orbitals often changes a share by 10 to 60% of itself, and typically moves a centre by 0.1 eV, or by 0.3 for an early metal's d and 0.7 for a metal's p."}, "notes": ["Our DFT code projects the states on free atoms' orbitals, made orthogonal by Löwdin's method, and our own script averages over energy, so counts and shares are approximate.", "A shell's centre is the mean energy of the middle 80% of its filled states, over all its element's atoms, and its marks are the means around their 10% and 90% points. Its count includes its share of the bonds, so a formally empty shell has one too.", "Energies are from the Fermi level, and states are counted down to −12 eV, or −17 for Sc 3d and Zr 4d. A shell may have gaps between its marks, so its centre is a mean and needn't be a level. Weight in a distant band can pull a mark far out, and the centre too.", "Densities of states are of both spins, and are converged to about 5%, except beside narrow peaks and in dips. Those at the Fermi level are averaged over about 0.1 eV, so beside a steep edge they take in its tail.", "The rest of the states lies in shells that aren't named, such as most elements' outer s, or in no orbital, as between the atoms. Most metals' empty p shells aren't projected on, so their neighbours' counts and shares take in part of that weight.", "The d shell of Sc is wide enough to take in part of the neighbours' states, so its weight in the filled states and at the Fermi level can be too high."], "structure": {"cell": {"a": 4.469, "b": 13.537, "c": 3.159}, "sites": [["Sc", "4i", 0, 0.3301, 0], ["Zr", "2a", 0, 0, 0], ["Ni", "2c", 0.5, 0, 0.5], ["Ni", "4j", 0, 0.1581, 0.5]], "relaxed_in": "r²SCAN", "starting_structure": "a calculated one from the Alexandria database"}, "values": {"filled_shells": {"Sc 3d": {"electrons_per_atom": 1.9, "centre_eV": -2.22, "lower_mark_eV": -3.9, "upper_mark_eV": -0.4}, "Zr 4d": {"electrons_per_atom": 3.2, "centre_eV": -2.68, "lower_mark_eV": -4.2, "upper_mark_eV": -0.5}, "Ni 3d": {"electrons_per_atom": 8.9, "centre_eV": -2.19, "lower_mark_eV": -3.1, "upper_mark_eV": -1.2}}, "states_at_the_fermi_level_per_eV_per_atom": 0.75, "mean_states_per_eV_per_atom_in_ranges_from_the_fermi_level": {"−1.5 to 0 eV": 0.66, "−0.3 to 0 eV": 0.71, "0 to 0.3 eV": 0.76, "0 to 1.5 eV": 0.96}, "shares_at_the_fermi_level_percent": {"Ni 3d": 35, "Sc 3d": 26, "Zr 4d": 18, "the rest": 22}, "states_at_the_fermi_level_per_eV_per_atom_of_its_element": {"Sc 3d": 0.58, "Zr 4d": 0.8, "Ni 3d": 0.52}}, "ground_state": {"method": "r²SCAN", "program": "our DFT code", "energy_above_hull_meV_per_atom": 37, "magnetic_order": "none"}, "notes_on_the_results": {"notes": ["Within 1.5 eV of the Fermi level the density of states, per eV and atom and averaged over about 0.1 eV, is highest (1.51) at +0.90 eV. It stays above half of that from +0.03 to +1.23 eV. Within 1.5 eV of the Fermi level it is lowest (0.42) at +1.35 eV."]}, "run_times": {"this_property": ["Our DFT code, r²SCAN single point with density of states (6 atoms, 891 k-points, 5,376-point k-mesh for the density of states): 20 s on 16 vCPUs (AMD EPYC)."]}}